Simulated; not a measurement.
{"formula": "ScHfCoRh", "space_group": "F-43m", "property": "magnetic moments under pressure", "method": {"name": "r²SCAN, from cells of slightly less and more volume with the shape and atoms relaxed, at 0 K", "program": "dft", "known_error": "In our tests of r²SCAN on three strongly magnetic metals, the net moment's fall with pressure was within 12% of the measured one in two of them, but three times too small in YFe₂, and in 29 crystals whose d ln m/d ln V was 1 or more, another meta-GGA found no magnetic order in half, and typically differed by a factor of two in the rest."}, "notes": ["The values leave out spin–orbit coupling.", "The remaining notes are on the crystal's structure and ground state.", "r²SCAN puts the magnetic metals Cr, Fe and Co too low in energy beside many of their compounds, so one that has been made can seem unstable, most of all where that element is among its competing phases.", "r²SCAN can give a metal moments that are too large, or that the real one lacks, and can choose the wrong order."], "values": {"log_moment_slope_with_log_volume": 1.36, "hydrostatic_bulk_modulus_GPa": 148}, "structure": {"cell": {"a": 6.408}, "sites": [["Sc", "4a", 0, 0, 0], ["Hf", "4b", 0.5, 0.5, 0.5], ["Co", "4c", 0.25, 0.25, 0.25], ["Rh", "4d", 0.75, 0.75, 0.75]], "relaxed_in": "r²SCAN", "starting_structure": "a calculated one from the Alexandria database"}, "ground_state": {"method": "r²SCAN", "program": "dft", "energy_above_hull_meV_per_atom": 65, "magnetic_order": "ferromagnetic"}, "notes_on_the_results": {"notes": ["With 2% less and more volume (steps of 0.02 in ln V), and the shape and atoms relaxed, in the same magnetic order, the pressure changes by +3.09 and −2.84 GPa, which is a bulk modulus of 148 GPa.", "The integral of the spin density's size, which is 0.62 μB per atom, changes by −2.74% when squeezed and by +2.70% when stretched, so d ln m/d ln V is 1.36. The net moment changes by −0.005 and +0.005 μB per formula unit."]}, "run_times": {"this_property": ["r²SCAN relaxation in a fixed cell, 3 runs (4 atoms, 15×15×15 k-mesh, spin-polarised, 1 step): 16 to 21 s each on 16 vCPUs (Intel Xeon), summing to 57 s."]}}